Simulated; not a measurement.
{"formula": "Bi2SbAs", "space_group": "R3m", "property": "Mössbauer parameters", "of": {"nucleus": "121Sb"}, "method": {"name": "r²SCAN+rVV10", "program": "dft", "known_error": "In our tests its isomer shifts missed 16 measured ones by 0.5 mm/s on average, and its quadrupole couplings missed 83 measured ones of various elements, three of them Sb's, by 10% in the median."}, "notes": ["The parameters are for atoms at rest. Velocities are for the γ ray of 37.13 keV. The coupling is eQVzz, for the ground level's tabulated quadrupole moment Q of −543 mb (Stone, IAEA, INDC(NDS)-0833, 2021).", "The isomer shift is against InSb, from the density at the nucleus by a straight line that is fitted to the measured shifts of 16 sites. In our tests that line put InSb itself at +0.47 mm/s, and not at zero. How well it ranks similar crystals hasn't been tested.", "Spin–orbit coupling is left out, which can move the gradients at and beside Bi and Sb. In our tests it moved some heavy elements' by next to nothing, and Bi's in Bi₂Se₃ by over half."], "structure": {"cell": {"a": 4.195, "c": 25.155}, "sites": [["Bi", "3a", 0, 0, 0], ["Bi", "3a", 0, 0, 0.1831], ["Sb", "3a", 0, 0, 0.3999], ["As", "3a", 0, 0, 0.5743]], "relaxed_in": "r²SCAN+rVV10", "starting_structure": "a calculated one from the Alexandria database"}, "values": {"sites": {"Sb": {"isomer_shift_mm_per_s": -2.08, "quadrupole_coupling_mm_per_s": 1.42, "Vzz_1e21_V_per_m2": -3.25, "asymmetry": 0, "Vzz_axis": "along c"}}}, "ground_state": {"method": "r²SCAN+rVV10", "program": "dft", "energy_above_hull_meV_per_atom": 59, "magnetic_order": "none"}, "notes_on_the_results": {"notes": ["By Löwdin's projections, Sb's valence shell holds 1.79 s and 3.32 p electrons, of which the p orbital along the axis of Vzz holds 1.17 electrons, and the two across it 1.08 each on average. These counts move charge from anions to cations, so they compare only between sites with like neighbours, and to about 0.03 electron. In our tests an imbalance of under 0.2 electron followed the gradient poorly. In a few test crystals an s electron was worth about −19 mm/s of shift, and a p electron +1."]}, "run_times": {"this_property": ["r²SCAN+rVV10 single point with electric field gradients, 2 runs (4 atoms): 11 s (3,200 k-points) and 28 s (10,584 k-points) on 16 vCPUs (AMD EPYC).", "r²SCAN+rVV10 single point (4 atoms, 2,048 k-points): 29 s on 4 vCPUs (AMD EPYC).", "Together these used 12 vCPU-minutes."]}}